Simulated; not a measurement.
{"formula": "Ag8GeS6", "space_group": "Pna2_1", "property": "relaxed structure and ground state", "method": {"name": "r²SCAN-L", "program": "VASP 6.6.1", "in_general": "The crystal is relaxed with density functional theory in VASP, a plane-wave PAW code, using r²SCAN-L, a meta-GGA functional that takes the density's Laplacian in place of the orbitals' kinetic energy, with spin. DFT starts from a learned potential's guess (PET-MAD or PET-OMat) where that lies near the starting structure, and from the starting structure too where the guess goes far. A few collinear magnetic orders are tried wherever a moment survives, and the relaxation keeps the starting symmetry unless such an order lowers it. All this is at 0 K, for perfectly ordered crystals, without zero-point energy, spin–orbit coupling, a Hubbard U or long-range dispersion forces. VASP gives the energies, forces and stresses, and our own optimiser moves the atoms and the cell, with the stress corrected for the finite cutoff. With moments it converges badly in VASP at these settings. In our tests on 16 small magnets a tenth of its runs failed, and only four crystals had a result after four or more hours on 16 CPUs. Four elements that it doesn't take here converged in it to energies that seem too low by over 0.1 eV per atom, and a compound could do the same.", "caveats": ["In our tests this functional took one or more elements, which it isn't run on, to energies that seem too low by over 0.1 eV per atom. A compound could do the same."]}, "structure": {"cell": {"a": 15.286, "b": 7.527, "c": 10.672}, "sites": [["Ag", "4a", 0.0146, 0.0131, 0], ["Ag", "4a", 0.0583, 0.2307, 0.2261], ["Ag", "4a", 0.0687, 0.5731, 0.9054], ["Ag", "4a", 0.091, 0.6086, 0.5819], ["Ag", "4a", 0.1336, 0.2642, 0.7603], ["Ag", "4a", 0.2228, 0.0071, 0.973], ["Ag", "4a", 0.2315, 0.8787, 0.5749], ["Ag", "4a", 0.241, 0.6323, 0.7924], ["Ge", "4a", 0.123, 0.73, 0.2386], ["S", "4a", 0.0039, 0.7252, 0.1188], ["S", "4a", 0.1149, 0.826, 0.7555], ["S", "4a", 0.1187, 0.2712, -0.0038], ["S", "4a", 0.1222, 0.4929, 0.364], ["S", "4a", 0.128, 0.9704, 0.3623], ["S", "4a", 0.2393, 0.7283, 0.1137]], "relaxed_in": "r²SCAN-L", "starting_structure": "a measured one from the Crystallography Open Database", "before_relaxation": {"space_group": "Pna2_1", "cell": {"a": 15.149, "b": 7.476, "c": 10.589}, "sites": [["Ag", "4a", 0.0169, 0.0104, 0], ["Ag", "4a", 0.0622, 0.2257, 0.2348], ["Ag", "4a", 0.0677, 0.5617, 0.9165], ["Ag", "4a", 0.0813, 0.5908, 0.5939], ["Ag", "4a", 0.127, 0.2231, 0.7741], ["Ag", "4a", 0.2237, 0, 0.9797], ["Ag", "4a", 0.2273, 0.8842, 0.5822], ["Ag", "4a", 0.2412, 0.6277, 0.8034], ["Ge", "4a", 0.1243, 0.7285, 0.2495], ["S", "4a", 0.0046, 0.73, 0.1295], ["S", "4a", 0.1136, 0.8131, 0.763], ["S", "4a", 0.1224, 0.2668, 0.009], ["S", "4a", 0.1225, 0.49, 0.3725], ["S", "4a", 0.1274, 0.9684, 0.3741], ["S", "4a", 0.2418, 0.7335, 0.1275]]}}, "values": {"volume_Å3_per_atom": 20.46, "density_g_per_cm3": 6.1, "formation_energy_eV_per_atom": -0.218, "band_gap_eV": 0.78, "least_direct_gap_eV": 0.78, "magnetic_order": "none"}, "measured": ["Measured at an unlisted temperature: a = 15.149 Å, b = 7.476 Å and c = 10.589 Å (Eulenberger, Monatshefte für Chemie - Chemical Monthly, 1977; COD 9009692). The relaxed volume is 2.4% larger. In the measured cell, the relaxed fractional coordinates put the farthest atom 0.33 Å from its measured place. One Ag atom's 3 nearest Ag in the measured crystal lie at a mean of 3.10 Å, and in the relaxed one the same atoms lie at a mean of 3.00 Å. Either the calculation or the measurement may be at fault, since published coordinates are often much less sure than the cell."], "notes_on_the_results": {"notes": ["Relaxed Ag₈GeS₆: space group Pna2_1, 60 atoms in the primitive cell, 20.46 Å³ per atom, 6.10 g/cm³", "Neighbours: Ag1 has 4 S (3 at 2.51 to 2.63 and 1 at 3.34 Å) and 2 Ag at 2.99 and 3.20 Å [AgS₄, with angles of 88 to 136°; 1 more S at 3.58 Å]. Ag2 has 4 S at 2.64 to 2.70 Å and 4 Ag at 2.99 to 3.24 Å [AgS₄ tetrahedron, angles 96 to 118°]. Ag3 has 4 S at 2.58 to 2.99 Å and 3 Ag (1 at 2.93, 1 at 2.96 and 1 at 3.10 Å) [AgS₄, with angles of 81 to 143°]. Ag4 has 3 S (1 at 2.50, 1 at 2.53 and 1 at 2.93 Å, the nearest two 152° apart) and 7 Ag at 2.96 to 3.39 Å [1 more S at 3.45 Å]. Ag5 and Ag6 have 4 S (3 at 2.51 to 2.64 and 1 at 3.16 to 3.31 Å) and 4 Ag at 2.96 to 3.28 Å. Ag7 has 4 S at 2.57 to 2.85 Å and 3 Ag (1 at 2.96, 1 at 2.97 and 1 at 3.08 Å) [AgS₄, with angles of 89 to 142°]. Ag8 has 2 S at 2.45 and 2.46 Å (170° apart) and 5 Ag at 2.93 to 3.24 Å. Ge has 4 S (1 at 2.22, 2 at 2.23 and 1 at 2.24 Å) [GeS₄ tetrahedron]. S1 and S5 have 1 Ge at 2.23 to 2.24 Å and 4 Ag at 2.46 to 2.93 Å. S2 has 8 Ag (5 at 2.45 to 2.70 and 3 at 3.16 to 3.34 Å). S3 has 6 Ag at 2.51 to 2.64 Å. S4 has 1 Ge at 2.23 Å and 4 Ag (3 at 2.53 to 2.65 and 1 at 2.99 Å). S6 has 1 Ge at 2.22 Å and 3 Ag (1 at 2.51, 1 at 2.59 and 1 at 2.70 Å). The shortest Ag–Ge distance is 3.71 Å.", "DFT ends in this structure both from the starting structure and from a learned potential's guess.", "Formation energy: −0.218 eV per atom, from fcc Ag (space group Fm-3m), Ge (space group Fd-3m) and orthorhombic S₈ (space group Fddd).", "Magnetism: no moments survive from a start with parallel spins.", "Band gap (r²SCAN-L): 0.78 eV, direct, at Γ."]}, "run_times": {"this_calculation": ["The learned potential PET-MAD, first guess at the structure, which DFT may not use (60 atoms): 21 s on 4 vCPUs (AMD EPYC).", "VASP, r²SCAN-L single point, 3 runs (60 atoms): from 35 min (4 k-points, spin-polarised, light settings) to 64 min (16 k-points) on 16 vCPUs (AMD EPYC), summing to 2.2 h.", "VASP, r²SCAN-L single point, 2 runs (60 atoms, 32 k-points): 70 to 72 min each on 32 vCPUs (AMD EPYC).", "The learned potential PET-OMat, finite-difference Hessian to precondition DFT's relaxation, 2 runs (60 atoms): 24 s each on 4 vCPUs (AMD EPYC).", "VASP, r²SCAN-L relaxation, 2 runs (60 atoms): 87 min (4 k-points, 6 steps) and 99 min (12 k-points, 5 steps) on 32 vCPUs (AMD EPYC).", "VASP, r²SCAN-L single point with band energies (60 atoms, 16 k-points, bands at 46 k-points): 2.2 h on 32 vCPUs (AMD EPYC).", "Together these used 280 vCPU-hours."]}}